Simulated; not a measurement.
{"formula": "Hf2PtAl3", "space_group": "R-3m", "property": "relaxed structure and formation energy", "method": {"name": "r²SCAN", "program": "dft", "known_error": "On alloys and other crystals with few anions or none in our tests, it missed measured formation enthalpies by 0.05 eV per atom and volumes by 1.5% on average. Its competing phases and elements may have used any of our builds. Put on one zero, their energies agreed within 0.13 meV per atom in nine of ten, but about one magnetic run in fifty ended in another state."}, "notes": ["A learned potential took the relaxation's first steps, and DFT finished it. No distortion of lower symmetry was looked for, except any that an order of spins or orbitals brings, so the crystal may be unstable against one.", "The values with spin–orbit coupling rest on a further run, with no atom moved and the spins started along c. All the others leave it out.", "The hull is built from a list of measured and predicted phases of these elements, in the same method. Most of those were relaxed by a learned potential and then loosely by DFT, which in a few left the potential's cell as it was.", "In our tests the cohesive energies of 22 transition metals missed by 0.4 eV per atom on average, and a compound carries its elements' errors in proportion.", "The states at the Fermi level are averaged over about 0.1 eV.", "The formation energy is relative to hcp Hf, fcc Pt and fcc Al."], "caution": "Some of these results are doubtful; see the notes after them.", "structure": {"cell": {"a": 5.267, "c": 12.598}, "sites": [["Hf", "6c", 0, 0, 0.3742], ["Pt", "3a", 0, 0, 0], ["Al", "9d", 0.5, 0, 0.5]], "relaxed_in": "r²SCAN", "before_relaxation": {"source": "a calculated one, made by putting other elements into a structure from the Materials Project or the Crystallography Open Database and relaxing it with the learned potential PET-OMat", "space_group": "R-3m", "cell": {"a": 5.275, "c": 12.672}, "sites": [["Hf", "6c", 0, 0, 0.3749], ["Pt", "3a", 0, 0, 0], ["Al", "9d", 0.5, 0, 0.5]]}}, "values": {"formation_energy_eV_per_atom": -0.822, "energy_above_hull_meV_per_atom": 9, "cohesive_energy_eV_per_atom": 5.69, "band_gap_eV": 0.0, "states_at_fermi_level_per_eV_per_atom": 0.35, "unenhanced_sommerfeld_coefficient_mJ_per_K2_per_mol_of_atoms": 0.83, "density_g_per_cm3": 10.42, "volume_Å3_per_atom": 16.81, "magnetic_order": "antiferromagnetic", "kind_of_order_is_decided_in_this_method": false, "net_moment_μB_per_formula_unit": 0.0, "formation_energy_with_spin_orbit_eV_per_atom": -0.823, "band_gap_with_spin_orbit_eV": 0.0, "states_at_fermi_level_with_spin_orbit_per_eV_per_atom": 0.46, "dimensions_of_bonding": 3, "is_polar": false, "nearest_neighbours_Å": {"Pt–Al": 2.59, "Hf–Al": 3.02}, "neighbours": {"Hf": "9 Al (3 at 3.02 and 6 at 3.07 Å), 3 Pt at 3.08 Å and 4 Hf (1 at 3.17 and 3 at 3.21 Å)", "Pt": "6 Al at 2.59 Å and 6 Hf at 3.08 Å [icosahedron]", "Al": "2 Pt at 2.59 Å, 4 Al at 2.63 Å and 6 Hf (2 at 3.02 and 4 at 3.07 Å) [icosahedron]"}, "lowest_mixture_of_other_formulas": [{"formula": "HfAl2", "space_group": "P6_3/mmc", "share_of_atoms": 0.5, "formation_energy_eV_per_atom": -0.512, "structure_is_from": "the Materials Project"}, {"formula": "HfPtAl", "space_group": "P-62c", "share_of_atoms": 0.5, "formation_energy_eV_per_atom": -1.118, "structure_is_from": "the Materials Project"}], "energy_above_that_mixture_meV_per_atom": -7}, "notes_on_the_results": {"notes": ["The crystal lies 9 meV per atom above another structure of this formula, one from our own calculations in space group Ama2. That structure has a formation energy of −0.831 eV per atom and 16.8 Å³ per atom, and is listed with 12 atoms in its primitive cell. On its own mesh of k-points, that structure's gap is zero in r²SCAN.", "The relaxed crystal is itself among the listed phases, one from Alexandria.", "The magnetic order is undecided, since the lowest states are too close to rank with confidence. Only some starts reach its moments, and DFT often gives such a metal moments that the real one lacks, so this one's may not be real.", "Spin–orbit coupling takes its largest spin moment from 0.22 to 0.07 μB."]}, "run_times": {"relaxation_and_ground_state": ["The learned potential PET-MAD, first guess at the structure, which DFT may not use (6 atoms): 16 s on 4 vCPUs (Intel Xeon).", "r²SCAN single point, 16 runs: from 3 s (6 atoms, 400 k-points, light settings) to 72 s (12 atoms, 216 k-points, spin-polarised, light settings) on 4 vCPUs, summing to 6.0 min.", "r²SCAN relaxation, 2 runs (6 atoms): 9 s (7×7×7 k-mesh, 5 steps) and 14 s (1,024 k-points, 4 steps) on 4 vCPUs.", "r²SCAN relaxation (12 atoms, 512 k-points, spin-polarised, 4 steps): 14 s on 16 vCPUs (AMD EPYC).", "r²SCAN single point with band energies (12 atoms, 512 k-points, bands at 150 k-points, spin-polarised): 29 s on 16 vCPUs (Intel Xeon).", "r²SCAN single point with density of states (12 atoms, 108 k-points, 864-point k-mesh for the density of states, spin-polarised): 22 s on 4 vCPUs (AMD EPYC 9R45).", "r²SCAN+SOC single point with density of states, 2 runs (12 atoms, 108 k-points, 864-point k-mesh for the density of states): 3.0 to 7.2 min each on 16 vCPUs (AMD EPYC).", "r²SCAN+SOC single point with density of states (12 atoms, 108 k-points, 864-point k-mesh for the density of states): 56 s on 16 vCPUs (AMD EPYC).", "Together these used 3.6 vCPU-hours."]}}